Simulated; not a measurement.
{"series": "Core levels after adsorption of compounds of B on bare Ru(0001)", "what_changes": "the ligands", "about": "These values are gathered from the members' own records, and the series may have further members that aren't given here. A pair of members is compared in the methods that have both. The methods disagree on it if two put it in opposite orders, each by more than any stated margin, and it's otherwise too close to tell if one is within that margin. Signs are counted likewise. A percentage is null where the mean size is within the margin. Agreement between methods doesn't show that they're right.", "quantities": [{"quantity": "B 1s binding energy from the Fermi level, in eV", "methods_and_checks": ["Plane-wave PAW DFT in VASP 6.6.1, as the difference of total energies with and without a core hole, corrected on a surface for the hole's periodic images. Each functional takes the same structure, which r²SCAN+rVV10 in our DFT code relaxed, mostly from a learned potential's proposal. Each element's binding energies are tied to one measured line, so the functionals' agreement on their size shows little, and it's their changes between members that test them. The runs have a frozen core, and on our test molecules r²SCAN's 2p shifts of Al, Si, P and S were on average 6 to 7% larger than all-electron PySCF's, by up to 0.6 eV, and some metals' were off by as large a share or more. A small shift whose initial- and final-state parts nearly cancel can be off by a larger one. A member with unlike atoms of an element gives the sort that its note names. Unless the quantity names an element, that atom can be of another element from one member to the next, as the one that binds comes first. Outside metals each face has its own zero, its vacuum level, so a change of binding energy between faces includes that of their potentials, and spectra wouldn't show it as it stands. Members can differ in their site and coverage, and their own records have the known errors."], "members": [{"member": "BH3", "note": "1s of B in BH3, bonded to 3 H, and to 3 Ru of the surface; its sort is unchecked against measurements", "r²SCAN": 188.77, "RPBE": 189.13, "PBEsol": 189.02}, {"member": "BCl3", "note": "1s of B in BCl3, bonded to 3 Cl, and to 3 Ru of the surface; its sort is unchecked against measurements", "r²SCAN": 191.76, "RPBE": 192.0, "PBEsol": 191.94}, {"member": "BMe3", "note": "1s of B in BMe3, bonded to 3 C, and to 3 Ru of the surface; its sort is unchecked against measurements", "r²SCAN": 188.68, "RPBE": 189.01, "PBEsol": 188.96}], "agreement": {"margin": 0.1, "all methods": {"on_each_member's_sign": {"agree": 3, "disagree": 0}, "on_each_pair's_order": {"agree": 2, "disagree": 0, "too_close_to_tell": 1}}, "RPBE against r²SCAN": {"on_each_member's_sign": {"agree": 3, "disagree": 0}, "on_each_pair's_order": {"agree": 2, "disagree": 0, "too_close_to_tell": 1}, "mean_difference": 0.31, "mean_absolute_difference_as_percent_of_the_mean_size": 0.2, "mean_absolute_difference_in_changes_between_members_as_percent_of_their_mean_size": 3.9}, "PBEsol against r²SCAN": {"on_each_member's_sign": {"agree": 3, "disagree": 0}, "on_each_pair's_order": {"agree": 2, "disagree": 0, "too_close_to_tell": 1}, "mean_difference": 0.237, "mean_absolute_difference_as_percent_of_the_mean_size": 0.1, "mean_absolute_difference_in_changes_between_members_as_percent_of_their_mean_size": 3.2}}}, {"quantity": "shift of the named atom's line from the free molecule's, in eV", "methods_and_checks": ["Plane-wave PAW DFT in VASP 6.6.1, as the difference of total energies with and without a core hole, corrected on a surface for the hole's periodic images. Each functional takes the same structure, which r²SCAN+rVV10 in our DFT code relaxed, mostly from a learned potential's proposal. Each element's binding energies are tied to one measured line, so the functionals' agreement on their size shows little, and it's their changes between members that test them. The runs have a frozen core, and on our test molecules r²SCAN's 2p shifts of Al, Si, P and S were on average 6 to 7% larger than all-electron PySCF's, by up to 0.6 eV, and some metals' were off by as large a share or more. A small shift whose initial- and final-state parts nearly cancel can be off by a larger one. A member with unlike atoms of an element gives the sort that its note names. Unless the quantity names an element, that atom can be of another element from one member to the next, as the one that binds comes first. Outside metals each face has its own zero, its vacuum level, so a change of binding energy between faces includes that of their potentials, and spectra wouldn't show it as it stands. Members can differ in their site and coverage, and their own records have the known errors."], "members": [{"member": "BH3", "note": "1s of B in BH3, bonded to 3 H, and to 3 Ru of the surface; counted from free BH3's B bonded to 3 H; its sort is unchecked against measurements", "r²SCAN": -4.02, "RPBE": -4.23, "PBEsol": -4.0}, {"member": "BCl3", "note": "1s of B in BCl3, bonded to 3 Cl, and to 3 Ru of the surface; counted from free BCl3's B bonded to 3 Cl; its sort is unchecked against measurements", "r²SCAN": -3.17, "RPBE": -3.12, "PBEsol": -2.86}, {"member": "BMe3", "note": "1s of B in BMe3, bonded to 3 C, and to 3 Ru of the surface; counted from free BMe3's B bonded to 3 C; its sort is unchecked against measurements", "r²SCAN": -2.19, "RPBE": -2.29, "PBEsol": -2.03}], "agreement": {"margin": 0.1, "all methods": {"on_each_member's_sign": {"agree": 3, "disagree": 0}, "on_each_pair's_order": {"agree": 3, "disagree": 0}}, "RPBE against r²SCAN": {"on_each_member's_sign": {"agree": 3, "disagree": 0}, "on_each_pair's_order": {"agree": 3, "disagree": 0}, "mean_difference": -0.0867, "mean_absolute_difference_as_percent_of_the_mean_size": 3.8, "mean_absolute_difference_in_changes_between_members_as_percent_of_their_mean_size": 14.2}, "PBEsol against r²SCAN": {"on_each_member's_sign": {"agree": 3, "disagree": 0}, "on_each_pair's_order": {"agree": 3, "disagree": 0}, "mean_difference": 0.163, "mean_absolute_difference_as_percent_of_the_mean_size": 5.2, "mean_absolute_difference_in_changes_between_members_as_percent_of_their_mean_size": 15.8}}}, {"quantity": "shift from the substrate's own line, of a surface atom that the species has changed, in eV", "methods_and_checks": ["Plane-wave PAW DFT in VASP 6.6.1, as the difference of total energies with and without a core hole, corrected on a surface for the hole's periodic images. Each functional takes the same structure, which r²SCAN+rVV10 in our DFT code relaxed, mostly from a learned potential's proposal. Each element's binding energies are tied to one measured line, so the functionals' agreement on their size shows little, and it's their changes between members that test them. The runs have a frozen core, and on our test molecules r²SCAN's 2p shifts of Al, Si, P and S were on average 6 to 7% larger than all-electron PySCF's, by up to 0.6 eV, and some metals' were off by as large a share or more. A small shift whose initial- and final-state parts nearly cancel can be off by a larger one. A member with unlike atoms of an element gives the sort that its note names. Unless the quantity names an element, that atom can be of another element from one member to the next, as the one that binds comes first. Outside metals each face has its own zero, its vacuum level, so a change of binding energy between faces includes that of their potentials, and spectra wouldn't show it as it stands. Members can differ in their site and coverage, and their own records have the known errors."], "members": [{"member": "BH3", "note": "3d5/2 of surface Ru bonded to H and 9 Ru, and to B of the species; its sort is unchecked against measurements", "r²SCAN": -0.2, "RPBE": -0.2, "PBEsol": -0.2}, {"member": "BCl3", "note": "3d5/2 of surface Ru bonded to 9 Ru, and to B and Cl of the species; its sort is unchecked against measurements", "r²SCAN": -0.25, "RPBE": -0.23, "PBEsol": -0.21}, {"member": "BMe3", "note": "3d5/2 of surface Ru bonded to H and 9 Ru, and to C and B of the species; its sort is unchecked against measurements", "r²SCAN": -0.2, "RPBE": -0.19, "PBEsol": -0.17}], "agreement": {"margin": 0.1, "all methods": {"on_each_member's_sign": {"agree": 3, "disagree": 0}, "on_each_pair's_order": {"agree": 0, "disagree": 0, "too_close_to_tell": 3}}, "RPBE against r²SCAN": {"on_each_member's_sign": {"agree": 3, "disagree": 0}, "on_each_pair's_order": {"agree": 0, "disagree": 0, "too_close_to_tell": 3}, "mean_difference": 0.01, "mean_absolute_difference_as_percent_of_the_mean_size": 4.6, "mean_absolute_difference_in_changes_between_members_as_percent_of_their_mean_size": null}, "PBEsol against r²SCAN": {"on_each_member's_sign": {"agree": 3, "disagree": 0}, "on_each_pair's_order": {"agree": 0, "disagree": 0, "too_close_to_tell": 3}, "mean_difference": 0.0233, "mean_absolute_difference_as_percent_of_the_mean_size": 10.8, "mean_absolute_difference_in_changes_between_members_as_percent_of_their_mean_size": null}}}]}